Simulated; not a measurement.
{"formula": "AgCrHfS4", "space_group": "P2/m", "property": "Bader charges", "method": {"name": "r²SCAN, with Bader's analysis of the density", "program": "our DFT code", "known_error": "In our tests on over 100 crystals, our DFT code's and VASP's mean charges of an element differed by 0.01 e in the median, and by about 0.3 e at most, in perchlorates, where our DFT code's match a calculation with all the electrons."}, "notes": ["Sites are numbered by element in the order of the structure's list, and are given only where an element's atoms differ by 0.05 e or more.", "A Bader charge is not an oxidation state: in a salt it's usually smaller, and in an alloy it also counts how the atoms share the space.", "Our own script averages the atoms' charges, and gives any maximum of the density on a bond between two like atoms of a non-metal or metalloid to those atoms.", "The values leave out spin–orbit coupling.", "The remaining notes are on the crystal's structure and ground state.", "r²SCAN can choose the wrong magnetic order, or give one to a crystal that really has none."], "caution": "The crystal's structure or ground state is in some doubt; see the notes after the results.", "structure": {"cell": {"a": 6.128, "b": 3.604, "c": 12.964, "beta": 86.31}, "sites": [["Ag", "1a", 0, 0, 0], ["Ag", "1h", 0.5, 0.5, 0.5], ["Cr", "2m", 0.0385, 0, 0.7478], ["Hf", "2n", 0.5268, 0.5, 0.7541], ["S", "2m", 0.2788, 0, 0.3569], ["S", "2m", 0.3437, 0, 0.8648], ["S", "2n", 0.1309, 0.5, 0.1461], ["S", "2n", 0.2011, 0.5, 0.6432]], "relaxed_in": "r²SCAN", "starting_structure": "a calculated one from the Materials Project"}, "values": {"mean_charges_e": {"Ag": 0.53, "Cr": 1.41, "Hf": 2.24, "S": -1.04}, "charges_of_unlike_sites_e": {"Ag1": 0.56, "Ag2": 0.5, "S1": -1.08, "S2": -1.08, "S3": -1.02, "S4": -1.0}, "mean_basin_volumes_Å3": {"Ag": 19.1, "Cr": 9.8, "Hf": 11.9, "S": 25.5}}, "ground_state": {"method": "r²SCAN", "program": "our DFT code", "energy_above_hull_meV_per_atom": 28, "magnetic_order": "antiferromagnetic"}, "notes_on_the_results": {"notes": ["The remaining notes are on the crystal's structure and ground state.", "Another structure of this formula, one from the Materials Project in space group Imma, lies 24 meV per atom below the crystal.", "Without a U, the gap in r²SCAN of a compound with moments on an open d shell can be several times too narrow."]}, "run_times": {"this_property": ["Our DFT code, r²SCAN single point with Bader charges (28 atoms, 72 k-points, spin-polarised): 49 s on 16 vCPUs (AMD EPYC)."]}}